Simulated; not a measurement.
{"material": "amorphous Ca₀.₅Ti₀.₅O₁.₀₉N₀.₂₇ on 4H-SiC", "family": "amorphous insulators on GaN and silicon carbide", "design": {"channel": "4H-SiC", "host": "Ti", "guest": "Ca", "share": 0.5, "nitrogen": 0.2}, "what": "one cell of amorphous Ca₀.₅Ti₀.₅O₁.₀₉N₀.₂₇", "formula": "Ca23Ti23N12O51", "method": "Quenched from the melt with the learned potential PET-MAD, which also gave the vibrations, and relaxed with its cell in r²SCAN (our DFT code). The gap with vibrations is from one snapshot, so its difference from the gap at rest is noisy. A gap is at Γ. It passes over one filled level for every 20 anions, and up to as many empty ones that are spread over fewer than ten atoms. The optical permittivity is from r²SCAN in VASP.", "check_against_measurements": {"summary": "Barriers for holes were compared with 18 photoemission values from three groups, mostly of simple oxides on GaN. A change of insulator within one group's values was 0.63 eV off, against 1.03 eV for predicting no change, but among the metal oxides alone it was hardly better than predicting no change. Barriers for electrons failed the same check (1.6 eV off, no better than no change), and oxynitrides, the interface's own dipole and the other properties are unchecked.", "properties": {"barrier for holes": {"bar": "missed, with an error in a change of 0.63 eV, where 0.5 was allowed and predicting no change gives 1.03", "least_change_taken_as_resolved": "0.65 eV"}}, "failed": {"barrier for electrons": "an error in a change of 1.63 eV, against a bar of 0.50 and 1.60 for predicting no change"}}, "known_limit": "Against 12 measured cases on GaN and SiC, ten of this method's conduction edges were within about 0.8 eV, as often high as low. MgO's was about 3 eV too low, and that of an oxide of Al and Ti 1.5 eV too high. So a change in the barrier for electrons between insulators was no better than predicting none.", "caveats": ["By our own rule, a cell is partly crystallised if its cations' strongest Bragg peak is over half a perfect crystal's. Glassy ones have 0.15 to 0.4 of it, and some lie between.", "The hybrid's gaps of these glasses can miss those of real films by about 2 eV either way. Silica's is 9.9 eV against a measured 8.9 (Afanas'ev and Stesmans, 2000), and MgO's barriers on GaN are 2.3 eV for holes and 0.1 for electrons, against a measured 1.2 and 2.8 (Supardan and colleagues, 2019)."], "quench_ps": 13.8, "partly_crystallised": false, "density_g_cm3": 3.374, "optical_permittivity_zz": 4.404, "gap_ev": {"r2scan": 2.966, "hse06": 3.849, "dielectric_dependent_pbe0": 4.408, "dielectric_dependent_pbe0_with_vibrations": 4.367}, "cations": {"Ca": {"anions_around": 6.348, "median_bond_angstrom": 2.413}, "Ti": {"anions_around": 5.043, "median_bond_angstrom": 1.913}}, "largest_force_left_ev_angstrom": 0.039, "structure_from_learned_potential": {"lattice_angstrom": [[11.472, 0.0, 0.0], [0.0, 11.472, 0.0], [0.0, 0.0, 11.472]], "sites_fractional": [["Ca", 0.2726, 0.5373, 0.3894], ["N", 0.452, 0.4223, 0.6464], ["N", 0.1358, 0.3467, 0.7482], ["Ca", 0.4819, 0.9719, 0.1991], ["O", 0.1678, 0.5806, 0.9306], ["N", 0.8049, 0.7174, 0.6685], ["O", 0.6037, 0.0932, 0.421], ["O", 0.9226, 0.5443, 0.5562], ["Ti", 0.3603, 0.2606, 0.0581], ["O", 0.6144, 0.8037, 0.7932], ["Ti", 0.8818, 0.2692, 0.9948], ["O", 0.9849, 0.1608, 0.0796], ["O", 0.3575, 0.2049, 0.9104], ["N", 0.0102, 0.784, 0.5164], ["O", 0.4526, 0.3988, 0.0185], ["Ca", 0.2246, 0.7273, 0.1748], ["Ti", 0.8829, 0.1282, 0.2166], ["O", 0.6187, 0.8592, 0.2974], ["Ca", 0.9788, 0.6963, 0.9348], ["Ca", 0.767, 0.187, 0.762], ["O", 0.1007, 0.0751, 0.7206], ["Ca", 0.4323, 0.8555, 0.6962], ["Ca", 0.455, 0.7532, 0.9973], ["Ti", 0.7122, 0.7106, 0.886], ["Ti", 0.4542, 0.4791, 0.194], ["O", 0.1129, 0.1971, 0.3025], ["O", 0.815, 0.5889, 0.8724], ["O", 0.1871, 0.009, 0.9463], ["Ti", 0.1791, 0.8591, 0.9147], ["Ti", 0.3688, 0.554, 0.6777], ["O", 0.3474, 0.0675, 0.6838], ["O", 0.3489, 0.9975, 0.3504], ["O", 0.6177, 0.4287, 0.196], ["Ca", 0.6656, 0.2369, 0.3105], ["Ca", 0.7867, 0.8658, 0.1681], ["O", 0.6122, 0.2452, 0.6652], ["Ti", 0.9455, 0.6127, 0.2507], ["O", 0.5703, 0.9342, 0.0166], ["N", 0.6613, 0.3847, 0.4473], ["O", 0.8981, 0.6437, 0.1072], ["Ti", 0.7092, 0.857, 0.6476], ["Ca", 0.1218, 0.3619, 0.176], ["O", 0.2209, 0.3755, 0.0001], ["O", 0.9789, 0.3995, 0.9977], ["Ca", 0.1501, 0.73, 0.647], ["Ca", 0.3924, 0.0126, 0.9286], ["Ti", 0.6059, 0.3873, 0.6008], ["Ti", 0.085, 0.4539, 0.8755], ["O", 0.9509, 0.212, 0.8473], ["Ca", 0.1312, 0.9994, 0.1477], ["N", 0.2163, 0.5432, 0.5961], ["O", 0.1001, 0.5605, 0.2577], ["Ti", 0.0615, 0.1941, 0.4456], ["Ca", 0.1404, 0.1886, 0.9429], ["Ca", 0.3301, 0.2684, 0.7138], ["O", 0.5504, 0.0262, 0.8021], ["Ca", 0.6401, 0.2001, 0.0512], ["O", 0.884, 0.2053, 0.3566], ["O", 0.8376, 0.5001, 0.2851], ["O", 0.4703, 0.1762, 0.1469], ["O", 0.0415, 0.0257, 0.4885], ["O", 0.1335, 0.8722, 0.3098], ["N", 0.8048, 0.8853, 0.4979], ["O", 0.7863, 0.8276, 0.9582], ["O", 0.9414, 0.9798, 0.2431], ["N", 0.4894, 0.5478, 0.3364], ["O", 0.3379, 0.8793, 0.1016], ["N", 0.2131, 0.186, 0.5224], ["O", 0.3234, 0.7364, 0.3646], ["O", 0.7094, 0.6409, 0.4349], ["O", 0.0638, 0.363, 0.4844], ["Ti", 0.6659, 0.9653, 0.8909], ["O", 0.773, 0.9783, 0.7299], ["Ti", 0.6508, 0.5106, 0.3475], ["Ti", 0.6649, 0.9466, 0.4214], ["Ti", 0.852, 0.7161, 0.4989], ["O", 0.3268, 0.8261, 0.8562], ["O", 0.6186, 0.6285, 0.9818], ["Ti", 0.9897, 0.8902, 0.4004], ["Ti", 0.3184, 0.5121, 0.978], ["O", 0.7122, 0.4677, 0.6954], ["O", 0.8998, 0.7513, 0.3216], ["O", 0.7341, 0.0735, 0.1998], ["O", 0.7485, 0.0919, 0.9372], ["O", 0.2369, 0.1802, 0.1204], ["O", 0.7412, 0.3312, 0.9282], ["O", 0.3982, 0.5626, 0.8437], ["Ca", 0.529, 0.0861, 0.6053], ["Ca", 0.5797, 0.4578, 0.8662], ["O", 0.4273, 0.68, 0.611], ["N", 0.3649, 0.5954, 0.104], ["Ti", 0.2126, 0.0492, 0.6031], ["N", 0.5791, 0.8924, 0.5521], ["Ca", 0.5179, 0.7228, 0.4336], ["O", 0.3306, 0.3791, 0.2406], ["Ca", 0.8682, 0.383, 0.4523], ["Ca", 0.3106, 0.1899, 0.3204], ["Ti", 0.2656, 0.876, 0.3996], ["Ca", 0.7717, 0.4909, 0.0793], ["N", 0.0086, 0.5391, 0.7631], ["O", 0.0714, 0.8241, 0.8002], ["O", 0.9179, 0.2296, 0.6088], ["O", 0.8067, 0.2778, 0.137], ["Ca", 0.9581, 0.9336, 0.6666], ["Ti", 0.0314, 0.2204, 0.712], ["O", 0.1021, 0.8083, 0.0438], ["Ti", 0.0821, 0.4625, 0.6184], ["Ti", 0.8464, 0.5644, 0.7054], ["O", 0.2519, 0.8877, 0.5619]]}, "structure_after_r2scan": {"lattice_angstrom": [[11.358, -0.078, -0.202], [-0.078, 11.538, 0.075], [-0.202, 0.075, 11.296]], "sites_fractional": [["Ca", 0.3074, 0.4764, 0.3853], ["N", 0.4222, 0.4304, 0.5638], ["N", 0.1177, 0.3461, 0.7746], ["Ca", 0.4615, 0.9506, 0.1948], ["O", 0.1711, 0.5801, 0.9342], ["N", 0.7863, 0.7192, 0.6779], ["O", 0.5341, 0.096, 0.3828], ["O", 0.9176, 0.5228, 0.5664], ["Ti", 0.356, 0.2646, 0.0696], ["O", 0.6046, 0.832, 0.7924], ["Ti", 0.8659, 0.2135, 0.9973], ["O", 0.9864, 0.1561, 0.0994], ["O", 0.3419, 0.2107, 0.9156], ["N", 0.0069, 0.8077, 0.5421], ["O", 0.4672, 0.3872, 0.0123], ["Ca", 0.2312, 0.7089, 0.1715], ["Ti", 0.8851, 0.1301, 0.2484], ["O", 0.6336, 0.8823, 0.2922], ["Ca", 0.9743, 0.6978, 0.9394], ["Ca", 0.7316, 0.1878, 0.7596], ["O", 0.0826, 0.092, 0.6842], ["Ca", 0.4262, 0.8541, 0.6824], ["Ca", 0.4521, 0.7565, 0.9727], ["Ti", 0.7092, 0.7136, 0.8619], ["Ti", 0.4808, 0.4863, 0.1707], ["O", 0.1979, 0.3116, 0.3546], ["O", 0.7989, 0.5762, 0.8725], ["O", 0.1774, 0.0115, 0.9438], ["Ti", 0.1868, 0.8584, 0.9343], ["Ti", 0.3639, 0.5497, 0.6496], ["O", 0.345, 0.0454, 0.7128], ["O", 0.2954, 0.0062, 0.2922], ["O", 0.6445, 0.4454, 0.1803], ["Ca", 0.6278, 0.2415, 0.284], ["Ca", 0.8043, 0.8273, 0.1734], ["O", 0.5621, 0.2604, 0.6674], ["Ti", 0.9584, 0.6062, 0.2644], ["O", 0.5708, 0.9223, 0.0209], ["N", 0.6613, 0.3777, 0.4357], ["O", 0.8954, 0.6443, 0.1201], ["Ti", 0.6992, 0.878, 0.6453], ["Ca", 0.095, 0.3426, 0.1824], ["O", 0.2202, 0.3806, 0.0166], ["O", 0.9724, 0.3784, 0.007], ["Ca", 0.16, 0.7401, 0.6706], ["Ca", 0.3853, 0.0241, 0.9129], ["Ti", 0.5839, 0.3928, 0.5786], ["Ti", 0.0724, 0.4495, 0.8956], ["O", 0.9418, 0.1872, 0.8518], ["Ca", 0.1301, 0.9947, 0.1539], ["N", 0.2007, 0.5512, 0.6019], ["O", 0.1098, 0.5558, 0.2556], ["Ti", 0.1218, 0.2147, 0.4483], ["Ca", 0.1343, 0.1932, 0.9455], ["Ca", 0.3354, 0.2872, 0.7231], ["O", 0.5717, 0.0773, 0.8458], ["Ca", 0.605, 0.1988, 0.0071], ["O", 0.9812, 0.2281, 0.3346], ["O", 0.8614, 0.484, 0.2934], ["O", 0.4683, 0.1578, 0.1356], ["O", 0.0867, 0.0349, 0.4504], ["O", 0.1302, 0.8367, 0.3129], ["N", 0.793, 0.8904, 0.5008], ["O", 0.7887, 0.8178, 0.9534], ["O", 0.9285, 0.9747, 0.2489], ["N", 0.5107, 0.5587, 0.3178], ["O", 0.3227, 0.8679, 0.0632], ["N", 0.2736, 0.1663, 0.5242], ["O", 0.3686, 0.7858, 0.326], ["O", 0.7202, 0.6436, 0.4291], ["O", 0.0602, 0.3182, 0.5523], ["Ti", 0.669, 0.9644, 0.9036], ["O", 0.7674, 0.99, 0.7407], ["Ti", 0.6679, 0.5127, 0.3397], ["Ti", 0.6612, 0.9833, 0.4086], ["Ti", 0.8459, 0.7382, 0.506], ["O", 0.3101, 0.8098, 0.8319], ["O", 0.6, 0.6374, 0.943], ["Ti", 0.0053, 0.8933, 0.4062], ["Ti", 0.316, 0.5036, 0.9633], ["O", 0.683, 0.4781, 0.6838], ["O", 0.9119, 0.7445, 0.3392], ["O", 0.7659, 0.1088, 0.3571], ["O", 0.7704, 0.0794, 0.9713], ["O", 0.2285, 0.1897, 0.137], ["O", 0.7392, 0.3153, 0.9292], ["O", 0.3889, 0.4968, 0.8091], ["Ca", 0.4829, 0.1063, 0.5746], ["Ca", 0.5933, 0.4585, 0.8663], ["O", 0.4321, 0.682, 0.6001], ["N", 0.378, 0.5927, 0.0819], ["Ti", 0.219, 0.0416, 0.6064], ["N", 0.5725, 0.9267, 0.5507], ["Ca", 0.5354, 0.7288, 0.4281], ["O", 0.3912, 0.364, 0.2292], ["Ca", 0.8708, 0.3523, 0.458], ["Ca", 0.3518, 0.1858, 0.3182], ["Ti", 0.2685, 0.8839, 0.3846], ["Ca", 0.8041, 0.4701, 0.0689], ["N", 0.9961, 0.5425, 0.7784], ["O", 0.067, 0.8227, 0.8166], ["O", 0.863, 0.2502, 0.6338], ["O", 0.7796, 0.2239, 0.1503], ["Ca", 0.9541, 0.9352, 0.7042], ["Ti", 0.0037, 0.2303, 0.7055], ["O", 0.0957, 0.8064, 0.0567], ["Ti", 0.068, 0.4711, 0.6427], ["Ti", 0.8314, 0.5612, 0.7045], ["O", 0.2669, 0.891, 0.5522]]}, "run_times": ["r²SCAN and HSE06 on the channel's crystal in our DFT code (8 atoms): 8 s on 16 vCPUs (Intel Xeon).", "melt, quench and vibrations of the glass with PET-MAD, 6 runs (109 atoms): 1,620 to 3,304 s each on 4 vCPUs (AMD EPYC).", "r²SCAN relaxation of the glass in our DFT code, 6 runs (109 atoms): 229 to 858 s each on 16 vCPUs (Intel Xeon).", "levels of the glass in our DFT code, once with HSE06 and twice with dielectric-dependent PBE0, 6 runs (109 atoms): 409 to 822 s each on 16 vCPUs (Intel Xeon).", "melt and quench of the insulator on the channel with PET-MAD, 10 runs (283 atoms): 1,119 to 1,711 s each on 16 vCPUs (AMD EPYC).", "r²SCAN relaxation of the stack in our DFT code, 10 runs (379 atoms): 227 to 653 s each on 16 vCPUs (Intel Xeon)."]}